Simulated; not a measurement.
{"material": "amorphous La₀.₈Y₀.₂O₁.₂₉N₀.₁₄ on GaN", "family": "amorphous insulators on GaN and silicon carbide", "design": {"channel": "GaN", "host": "La", "guest": "Y", "share": 0.2, "nitrogen": 0.1}, "what": "one periodic stack of amorphous La₀.₈Y₀.₂O₁.₂₉N₀.₁₄ and GaN(0001), with two interfaces", "formula": "Ga120La32Y8H18N126O60", "method": "Quenched from the melt with the learned potential PET-MAD, and partly relaxed in r²SCAN with the channel's inner planes held. The barriers use this stack's line-up, HSE06 edges for the channel, and dielectric-dependent PBE0 edges for the vibrating glass. The channel is two mirrored halves, whose backs are capped with hydrogen and face each other across a gap.", "check_against_measurements": {"summary": "Barriers for holes were compared with 18 photoemission values from three groups, mostly of simple oxides on GaN. A change of insulator within one group's values was 0.63 eV off, against 1.03 eV for predicting no change, but among the metal oxides alone it was hardly better than predicting no change. Barriers for electrons failed the same check (1.6 eV off, no better than no change), and oxynitrides, the interface's own dipole and the other properties are unchecked.", "properties": {"barrier for holes": {"bar": "missed, with an error in a change of 0.63 eV, where 0.5 was allowed and predicting no change gives 1.03", "least_change_taken_as_resolved": "0.65 eV"}}, "failed": {"barrier for electrons": "an error in a change of 1.63 eV, against a bar of 0.50 and 1.60 for predicting no change"}}, "known_limit": "Against 12 measured cases on GaN and SiC, ten of this method's conduction edges were within about 0.8 eV, as often high as low. MgO's was about 3 eV too low, and that of an oxide of Al and Ti 1.5 eV too high. So a change in the barrier for electrons between insulators was no better than predicting none.", "caveats": ["By our own rule, a cell is partly crystallised if its cations' strongest Bragg peak is over half a perfect crystal's. Glassy ones have 0.15 to 0.4 of it, and some lie between.", "The hybrid's gaps of these glasses can miss those of real films by about 2 eV either way. Silica's is 9.9 eV against a measured 8.9 (Afanas'ev and Stesmans, 2000), and MgO's barriers on GaN are 2.3 eV for holes and 0.1 for electrons, against a measured 1.2 and 2.8 (Supardan and colleagues, 2019)."], "against_photoemission": "This very pair wasn't compared. In the check's La₂O₃ on GaN, the barrier for holes is 0.97 eV below one group's measured value. Nitrogen moves the valence edge, and this design may miss by another amount.", "quench_ps": 13.8, "partly_crystallised": false, "strongest_bragg_peak_of_the_cations": 0.483, "barriers_ev": {"electrons": 1.38, "holes": -0.7}, "r2scan_gap_at_one_k_point_ev": 0.91, "largest_force_left_ev_angstrom": 0.377, "structure_from_learned_potential": {"lattice_angstrom": [[9.567, 5.524, 0.0], [-9.567, 5.524, 0.0], [0.0, 0.0, 47.879]], "sites_fractional": [["Ga", 0.004, 0.4971, 0.5882], ["Ga", 0.1649, 0.8326, 0.5886], ["Ga", 0.0053, 0.001, 0.5774], ["Ga", 0.165, 0.3263, 0.5902], ["Ga", 0.3288, 0.6612, 0.5868], ["Ga", 0.3463, 0.1688, 0.5911], ["Ga", 0.499, 0.5002, 0.5864], ["Ga", 0.6621, 0.8249, 0.5836], ["Ga", 0.4953, 0.9937, 0.5774], ["Ga", 0.666, 0.3306, 0.5775], ["Ga", 0.8273, 0.6557, 0.5867], ["Ga", 0.8318, 0.1606, 0.5872], ["N", 0.1645, 0.6668, 0.5733], ["N", 0.3308, 0.9994, 0.5731], ["N", 0.1773, 0.1663, 0.5739], ["N", 0.3281, 0.4937, 0.5736], ["N", 0.4963, 0.828, 0.5713], ["N", 0.5001, 0.3328, 0.5721], ["N", 0.6663, 0.6609, 0.5712], ["N", 0.8335, 0.9965, 0.5722], ["N", 0.6652, 0.1617, 0.5719], ["N", 0.8369, 0.495, 0.5725], ["N", 0.9963, 0.8274, 0.5731], ["N", 0.9988, 0.3275, 0.5737], ["Ga", 0.1666, 0.6667, 0.5325], ["Ga", 0.3298, 0.0002, 0.5316], ["Ga", 0.1711, 0.1706, 0.5319], ["Ga", 0.3321, 0.4989, 0.5326], ["Ga", 0.4987, 0.8299, 0.5303], ["Ga", 0.4975, 0.3335, 0.5311], ["Ga", 0.6665, 0.6649, 0.5313], ["Ga", 0.8319, 0.9998, 0.5307], ["Ga", 0.6683, 0.1662, 0.5298], ["Ga", 0.8367, 0.5019, 0.531], ["Ga", 0.9995, 0.8303, 0.5313], ["Ga", 0.0011, 0.3335, 0.5329], ["N", 0.0, 0.5, 0.5184], ["N", 0.1667, 0.8333, 0.5184], ["N", 0.0, 0.0, 0.5184], ["N", 0.1667, 0.3333, 0.5184], ["N", 0.3333, 0.6667, 0.5184], ["N", 0.3333, 0.1667, 0.5184], ["N", 0.5, 0.5, 0.5184], ["N", 0.6667, 0.8333, 0.5184], ["N", 0.5, 0.0, 0.5184], ["N", 0.6667, 0.3333, 0.5184], ["N", 0.8333, 0.6667, 0.5184], ["N", 0.8333, 0.1667, 0.5184], ["Ga", 0.0, 0.5, 0.4775], ["Ga", 0.1667, 0.8333, 0.4775], ["Ga", 0.0, 0.0, 0.4775], ["Ga", 0.1667, 0.3333, 0.4775], ["Ga", 0.3333, 0.6667, 0.4775], ["Ga", 0.3333, 0.1667, 0.4775], ["Ga", 0.5, 0.5, 0.4775], ["Ga", 0.6667, 0.8333, 0.4775], ["Ga", 0.5, 0.0, 0.4775], ["Ga", 0.6667, 0.3333, 0.4775], ["Ga", 0.8333, 0.6667, 0.4775], ["Ga", 0.8333, 0.1667, 0.4775], ["N", 0.1667, 0.6667, 0.4642], ["N", 0.3333, 1.0, 0.4642], ["N", 0.1667, 0.1667, 0.4642], ["N", 0.3333, 0.5, 0.4642], ["N", 0.5, 0.8333, 0.4642], ["N", 0.5, 0.3333, 0.4642], ["N", 0.6667, 0.6667, 0.4642], ["N", 0.8333, 1.0, 0.4642], ["N", 0.6667, 0.1667, 0.4642], ["N", 0.8333, 0.5, 0.4642], ["N", 0.0, 0.8333, 0.4642], ["N", 1.0, 0.3333, 0.4642], ["Ga", 0.1667, 0.6667, 0.4233], ["Ga", 0.3333, 1.0, 0.4233], ["Ga", 0.1667, 0.1667, 0.4233], ["Ga", 0.3333, 0.5, 0.4233], ["Ga", 0.5, 0.8333, 0.4233], ["Ga", 0.5, 0.3333, 0.4233], ["Ga", 0.6667, 0.6667, 0.4233], ["Ga", 0.8333, 1.0, 0.4233], ["Ga", 0.6667, 0.1667, 0.4233], ["Ga", 0.8333, 0.5, 0.4233], ["Ga", 0.0, 0.8333, 0.4233], ["Ga", 1.0, 0.3333, 0.4233], ["N", 0.0, 0.5, 0.4099], ["N", 0.1667, 0.8333, 0.4099], ["N", 0.0, 0.0, 0.4099], ["N", 0.1667, 0.3333, 0.4099], ["N", 0.3333, 0.6667, 0.4099], ["N", 0.3333, 0.1667, 0.4099], ["N", 0.5, 0.5, 0.4099], ["N", 0.6667, 0.8333, 0.4099], ["N", 0.5, 0.0, 0.4099], ["N", 0.6667, 0.3333, 0.4099], ["N", 0.8333, 0.6667, 0.4099], ["N", 0.8333, 0.1667, 0.4099], ["Ga", 0.0, 0.5, 0.369], ["Ga", 0.1667, 0.8333, 0.369], ["Ga", 0.0, 0.0, 0.369], ["Ga", 0.1667, 0.3333, 0.369], ["Ga", 0.3333, 0.6667, 0.369], ["Ga", 0.3333, 0.1667, 0.369], ["Ga", 0.5, 0.5, 0.369], ["Ga", 0.6667, 0.8333, 0.369], ["Ga", 0.5, 0.0, 0.369], ["Ga", 0.6667, 0.3333, 0.369], ["Ga", 0.8333, 0.6667, 0.369], ["Ga", 0.8333, 0.1667, 0.369], ["N", 0.1667, 0.6667, 0.3557], ["N", 0.3333, 1.0, 0.3557], ["N", 0.1667, 0.1667, 0.3557], ["N", 0.3333, 0.5, 0.3557], ["N", 0.5, 0.8333, 0.3557], ["N", 0.5, 0.3333, 0.3557], ["N", 0.6667, 0.6667, 0.3557], ["N", 0.8333, 1.0, 0.3557], ["N", 0.6667, 0.1667, 0.3557], ["N", 0.8333, 0.5, 0.3557], ["N", 0.0, 0.8333, 0.3557], ["N", 1.0, 0.3333, 0.3557], ["H", 0.3333, 1.0, 0.3344], ["H", 0.1667, 0.1667, 0.3344], ["H", 0.3333, 0.5, 0.3344], ["H", 0.5, 0.8333, 0.3344], ["H", 0.6667, 0.6667, 0.3344], ["H", 0.6667, 0.1667, 0.3344], ["H", 0.8333, 0.5, 0.3344], ["H", 0.0, 0.8333, 0.3344], ["H", 1.0, 0.3333, 0.3344], ["Ga", 0.0068, 0.4968, 0.9997], ["Ga", 0.1672, 0.8301, 0.9996], ["Ga", 0.0005, 0.0003, 0.999], ["Ga", 0.1882, 0.3297, 0.9975], ["Ga", 0.3389, 0.6741, 0.9995], ["Ga", 0.3478, 0.1581, 0.9991], ["Ga", 0.4957, 0.498, 0.0068], ["Ga", 0.67, 0.8337, 0.9973], ["Ga", 0.5048, 0.0211, 0.0006], ["Ga", 0.6544, 0.325, 0.9963], ["Ga", 0.8293, 0.6542, 0.0075], ["Ga", 0.8357, 0.1704, 0.0008], ["N", 0.1689, 0.666, 0.013], ["N", 0.3267, 0.9889, 0.0158], ["N", 0.1746, 0.1589, 0.0122], ["N", 0.3347, 0.5062, 0.0145], ["N", 0.5073, 0.8441, 0.011], ["N", 0.4998, 0.3352, 0.0144], ["N", 0.6662, 0.6658, 0.0134], ["N", 0.834, 0.9991, 0.0125], ["N", 0.675, 0.1757, 0.015], ["N", 0.8357, 0.491, 0.0136], ["N", 0.9958, 0.8282, 0.0119], ["N", 0.0138, 0.3309, 0.0117], ["Ga", 0.167, 0.6669, 0.054], ["Ga", 0.3325, 0.9987, 0.0553], ["Ga", 0.1683, 0.1661, 0.0535], ["Ga", 0.3311, 0.5004, 0.0552], ["Ga", 0.501, 0.8357, 0.0531], ["Ga", 0.5003, 0.3316, 0.0551], ["Ga", 0.6663, 0.6682, 0.0557], ["Ga", 0.8333, 0.0002, 0.0537], ["Ga", 0.6677, 0.1679, 0.0547], ["Ga", 0.8335, 0.4955, 0.0547], ["Ga", 0.0021, 0.8351, 0.0545], ["Ga", 0.0022, 0.3327, 0.0534], ["N", 0.0, 0.5, 0.0676], ["N", 0.1667, 0.8333, 0.0676], ["N", 0.0, 0.0, 0.0676], ["N", 0.1667, 0.3333, 0.0676], ["N", 0.3333, 0.6667, 0.0676], ["N", 0.3333, 0.1667, 0.0676], ["N", 0.5, 0.5, 0.0676], ["N", 0.6667, 0.8333, 0.0676], ["N", 0.5, 0.0, 0.0676], ["N", 0.6667, 0.3333, 0.0676], ["N", 0.8333, 0.6667, 0.0676], ["N", 0.8333, 0.1667, 0.0676], ["Ga", 0.0, 0.5, 0.1085], ["Ga", 0.1667, 0.8333, 0.1085], ["Ga", 0.0, 0.0, 0.1085], ["Ga", 0.1667, 0.3333, 0.1085], ["Ga", 0.3333, 0.6667, 0.1085], ["Ga", 0.3333, 0.1667, 0.1085], ["Ga", 0.5, 0.5, 0.1085], ["Ga", 0.6667, 0.8333, 0.1085], ["Ga", 0.5, 0.0, 0.1085], ["Ga", 0.6667, 0.3333, 0.1085], ["Ga", 0.8333, 0.6667, 0.1085], ["Ga", 0.8333, 0.1667, 0.1085], ["N", 0.1667, 0.6667, 0.1219], ["N", 0.3333, 1.0, 0.1219], ["N", 0.1667, 0.1667, 0.1219], ["N", 0.3333, 0.5, 0.1219], ["N", 0.5, 0.8333, 0.1219], ["N", 0.5, 0.3333, 0.1219], ["N", 0.6667, 0.6667, 0.1219], ["N", 0.8333, 1.0, 0.1219], ["N", 0.6667, 0.1667, 0.1219], ["N", 0.8333, 0.5, 0.1219], ["N", 0.0, 0.8333, 0.1219], ["N", 1.0, 0.3333, 0.1219], ["Ga", 0.1667, 0.6667, 0.1627], ["Ga", 0.3333, 1.0, 0.1627], ["Ga", 0.1667, 0.1667, 0.1627], ["Ga", 0.3333, 0.5, 0.1627], ["Ga", 0.5, 0.8333, 0.1627], ["Ga", 0.5, 0.3333, 0.1627], ["Ga", 0.6667, 0.6667, 0.1627], ["Ga", 0.8333, 1.0, 0.1627], ["Ga", 0.6667, 0.1667, 0.1627], ["Ga", 0.8333, 0.5, 0.1627], ["Ga", 0.0, 0.8333, 0.1627], ["Ga", 1.0, 0.3333, 0.1627], ["N", 0.0, 0.5, 0.1761], ["N", 0.1667, 0.8333, 0.1761], ["N", 0.0, 0.0, 0.1761], ["N", 0.1667, 0.3333, 0.1761], ["N", 0.3333, 0.6667, 0.1761], ["N", 0.3333, 0.1667, 0.1761], ["N", 0.5, 0.5, 0.1761], ["N", 0.6667, 0.8333, 0.1761], ["N", 0.5, 0.0, 0.1761], ["N", 0.6667, 0.3333, 0.1761], ["N", 0.8333, 0.6667, 0.1761], ["N", 0.8333, 0.1667, 0.1761], ["Ga", 0.0, 0.5, 0.217], ["Ga", 0.1667, 0.8333, 0.217], ["Ga", 0.0, 0.0, 0.217], ["Ga", 0.1667, 0.3333, 0.217], ["Ga", 0.3333, 0.6667, 0.217], ["Ga", 0.3333, 0.1667, 0.217], ["Ga", 0.5, 0.5, 0.217], ["Ga", 0.6667, 0.8333, 0.217], ["Ga", 0.5, 0.0, 0.217], ["Ga", 0.6667, 0.3333, 0.217], ["Ga", 0.8333, 0.6667, 0.217], ["Ga", 0.8333, 0.1667, 0.217], ["N", 0.1667, 0.6667, 0.2303], ["N", 0.3333, 1.0, 0.2303], ["N", 0.1667, 0.1667, 0.2303], ["N", 0.3333, 0.5, 0.2303], ["N", 0.5, 0.8333, 0.2303], ["N", 0.5, 0.3333, 0.2303], ["N", 0.6667, 0.6667, 0.2303], ["N", 0.8333, 1.0, 0.2303], ["N", 0.6667, 0.1667, 0.2303], ["N", 0.8333, 0.5, 0.2303], ["N", 0.0, 0.8333, 0.2303], ["N", 1.0, 0.3333, 0.2303], ["H", 0.3333, 1.0, 0.2517], ["H", 0.1667, 0.1667, 0.2517], ["H", 0.3333, 0.5, 0.2517], ["H", 0.5, 0.8333, 0.2517], ["H", 0.6667, 0.6667, 0.2517], ["H", 0.6667, 0.1667, 0.2517], ["H", 0.8333, 0.5, 0.2517], ["H", 0.0, 0.8333, 0.2517], ["H", 1.0, 0.3333, 0.2517], ["Y", 0.1768, 0.4678, 0.9404], ["La", 0.3978, 0.4888, 0.8682], ["O", 0.68, 0.8057, 0.959], ["La", 0.4886, 0.358, 0.9372], ["O", 0.8942, 0.8168, 0.7341], ["O", 0.6982, 0.4417, 0.9631], ["O", 0.7548, 0.4927, 0.7206], ["La", 0.1637, 0.3231, 0.7296], ["O", 0.7505, 0.2921, 0.6664], ["O", 0.4986, 0.766, 0.8581], ["La", 0.1803, 0.6971, 0.6539], ["O", 0.5586, 0.9405, 0.9245], ["O", 0.7859, 0.4381, 0.8141], ["N", 0.4845, 0.1455, 0.9716], ["O", 0.2422, 0.2698, 0.8885], ["O", 0.9888, 0.2503, 0.6926], ["O", 0.8189, 0.6366, 0.6243], ["La", 0.2453, 0.6988, 0.8673], ["N", 0.606, 0.5392, 0.7691], ["La", 0.8565, 0.9908, 0.7063], ["La", 0.262, 0.1425, 0.6698], ["La", 0.7856, 0.4992, 0.8658], ["O", 0.3969, 0.7879, 0.6782], ["O", 0.1687, 0.8434, 0.9605], ["O", 0.346, 0.6654, 0.9611], ["La", 0.3968, 0.5442, 0.7879], ["N", 0.3272, 0.0825, 0.7835], ["La", 0.0257, 0.2384, 0.8696], ["La", 0.1621, 0.6507, 0.7458], ["O", 0.9398, 0.2213, 0.8177], ["La", 0.5906, 0.0485, 0.6625], ["La", 0.8023, 0.0238, 0.9332], ["O", 0.6454, 0.8101, 0.6208], ["O", 0.0038, 0.6717, 0.7772], ["O", 0.0177, 0.4997, 0.961], ["La", 0.2278, 0.0407, 0.8741], ["La", 0.795, 0.1492, 0.7782], ["O", 0.0378, 0.5548, 0.6974], ["O", 0.7854, 0.0471, 0.8804], ["O", 0.4566, 0.4127, 0.6846], ["O", 0.654, 0.9171, 0.7985], ["N", 0.2739, 0.3439, 0.9605], ["Y", 0.7889, 0.4881, 0.768], ["Y", 0.9662, 0.3013, 0.6478], ["O", 0.7177, 0.6551, 0.6757], ["O", 0.2172, 0.8686, 0.839], ["La", 0.5, 0.6654, 0.6546], ["O", 0.344, 0.5774, 0.7361], ["O", 0.3999, 0.8864, 0.7529], ["Y", 0.4985, 0.7155, 0.9287], ["Y", 0.1477, 0.1524, 0.9315], ["O", 0.7804, 0.6977, 0.8483], ["La", 0.9931, 0.7649, 0.8207], ["O", 0.1966, 0.3585, 0.7779], ["O", 0.6467, 0.2465, 0.7641], ["N", 0.964, 0.9237, 0.7946], ["Y", 0.3705, 0.9688, 0.9386], ["La", 0.5756, 0.0557, 0.8776], ["Y", 0.5876, 0.5517, 0.7191], ["O", 0.6997, 0.9144, 0.671], ["La", 0.0385, 0.4664, 0.8106], ["O", 0.4084, 0.1902, 0.627], ["La", 0.8155, 0.3635, 0.9349], ["O", 0.332, 0.6717, 0.6247], ["O", 0.1639, 0.8544, 0.626], ["O", 0.5421, 0.5517, 0.9103], ["O", 0.3946, 0.3791, 0.8247], ["La", 0.1138, 0.9672, 0.7518], ["Y", 0.4874, 0.8238, 0.7196], ["O", 0.1878, 0.4593, 0.8484], ["O", 0.2947, 0.5857, 0.9046], ["O", 0.3308, 0.9106, 0.8933], ["O", 0.9522, 0.404, 0.7585], ["La", 0.5193, 0.2795, 0.8055], ["O", 0.3329, 0.131, 0.9215], ["O", 0.0419, 0.943, 0.9065], ["O", 0.8968, 0.5784, 0.9095], ["O", 0.5251, 0.1075, 0.8344], ["O", 0.017, 0.496, 0.6263], ["O", 0.6628, 0.2855, 0.8955], ["O", 0.159, 0.8307, 0.7231], ["La", 0.837, 0.333, 0.7114], ["O", 0.6423, 0.0645, 0.7139], ["O", 0.8016, 0.1761, 0.9631], ["O", 0.2469, 0.1732, 0.7231], ["La", 0.1236, 0.1575, 0.8052], ["O", 0.0155, 0.2562, 0.9203], ["La", 0.3901, 0.9146, 0.8023], ["La", 0.4502, 0.1091, 0.7342], ["La", 0.9566, 0.7677, 0.9367], ["O", 0.7985, 0.1376, 0.6243], ["O", 0.0095, 0.5794, 0.8513], ["La", 0.7495, 0.7965, 0.7713], ["O", 0.9878, 0.9978, 0.9603], ["O", 0.4249, 0.0952, 0.6852], ["O", 0.1314, 0.2808, 0.627], ["O", 0.6422, 0.7738, 0.7273], ["O", 0.0537, 0.0635, 0.8496], ["O", 0.5044, 0.4989, 0.624], ["O", 0.9482, 0.1147, 0.751], ["La", 0.8569, 0.853, 0.6416], ["La", 0.6281, 0.4305, 0.6519], ["N", 0.0123, 0.949, 0.6775], ["La", 0.7396, 0.8807, 0.8438], ["La", 0.9426, 0.7142, 0.6985], ["O", 0.258, 0.6563, 0.7956]]}, "structure_after_r2scan": {"lattice_angstrom": [[9.567, 5.524, 0.0], [-9.567, 5.524, 0.0], [0.0, 0.0, 47.879]], "sites_fractional": [["Ga", 0.0008, 0.496, 0.5876], ["Ga", 0.1582, 0.8305, 0.5885], ["Ga", 0.0037, 0.0025, 0.5777], ["Ga", 0.1598, 0.3235, 0.591], ["Ga", 0.3272, 0.6634, 0.5876], ["Ga", 0.3524, 0.1691, 0.5904], ["Ga", 0.4952, 0.5017, 0.5873], ["Ga", 0.6678, 0.8289, 0.5857], ["Ga", 0.4955, 0.9944, 0.5798], ["Ga", 0.6583, 0.3268, 0.5817], ["Ga", 0.8207, 0.65, 0.5864], ["Ga", 0.8249, 0.1609, 0.5868], ["N", 0.1624, 0.6672, 0.5732], ["N", 0.3279, 0.9948, 0.5733], ["N", 0.1781, 0.1661, 0.5744], ["N", 0.3231, 0.4939, 0.5742], ["N", 0.4999, 0.8296, 0.5725], ["N", 0.4989, 0.3373, 0.5718], ["N", 0.663, 0.6619, 0.5715], ["N", 0.8336, 0.0004, 0.5719], ["N", 0.6604, 0.1625, 0.571], ["N", 0.8314, 0.4899, 0.5725], ["N", 0.9904, 0.8261, 0.5727], ["N", 0.996, 0.3261, 0.5736], ["Ga", 0.1664, 0.6667, 0.5327], ["Ga", 0.3305, 0.9997, 0.532], ["Ga", 0.1718, 0.1709, 0.5324], ["Ga", 0.3314, 0.4988, 0.5333], ["Ga", 0.4995, 0.8307, 0.5314], ["Ga", 0.499, 0.3346, 0.5315], ["Ga", 0.6658, 0.6652, 0.5318], ["Ga", 0.8315, 0.0001, 0.5311], ["Ga", 0.6673, 0.1671, 0.5304], ["Ga", 0.8348, 0.4996, 0.5317], ["Ga", 0.9987, 0.83, 0.5315], ["Ga", 0.0006, 0.3331, 0.5331], ["N", 0.0, 0.5, 0.5184], ["N", 0.1667, 0.8333, 0.5184], ["N", 0.0, 0.0, 0.5184], ["N", 0.1667, 0.3333, 0.5184], ["N", 0.3333, 0.6667, 0.5184], ["N", 0.3333, 0.1667, 0.5184], ["N", 0.5, 0.5, 0.5184], ["N", 0.6667, 0.8333, 0.5184], ["N", 0.5, 0.0, 0.5184], ["N", 0.6667, 0.3333, 0.5184], ["N", 0.8333, 0.6667, 0.5184], ["N", 0.8333, 0.1667, 0.5184], ["Ga", 0.0, 0.5, 0.4775], ["Ga", 0.1667, 0.8333, 0.4775], ["Ga", 0.0, 0.0, 0.4775], ["Ga", 0.1667, 0.3333, 0.4775], ["Ga", 0.3333, 0.6667, 0.4775], ["Ga", 0.3333, 0.1667, 0.4775], ["Ga", 0.5, 0.5, 0.4775], ["Ga", 0.6667, 0.8333, 0.4775], ["Ga", 0.5, 0.0, 0.4775], ["Ga", 0.6667, 0.3333, 0.4775], ["Ga", 0.8333, 0.6667, 0.4775], ["Ga", 0.8333, 0.1667, 0.4775], ["N", 0.1667, 0.6667, 0.4642], ["N", 0.3333, 1.0, 0.4642], ["N", 0.1667, 0.1667, 0.4642], ["N", 0.3333, 0.5, 0.4642], ["N", 0.5, 0.8333, 0.4642], ["N", 0.5, 0.3333, 0.4642], ["N", 0.6667, 0.6667, 0.4642], ["N", 0.8333, 1.0, 0.4642], ["N", 0.6667, 0.1667, 0.4642], ["N", 0.8333, 0.5, 0.4642], ["N", 0.0, 0.8333, 0.4642], ["N", 1.0, 0.3333, 0.4642], ["Ga", 0.1667, 0.6667, 0.4233], ["Ga", 0.3333, 1.0, 0.4233], ["Ga", 0.1667, 0.1667, 0.4233], ["Ga", 0.3333, 0.5, 0.4233], ["Ga", 0.5, 0.8333, 0.4233], ["Ga", 0.5, 0.3333, 0.4233], ["Ga", 0.6667, 0.6667, 0.4233], ["Ga", 0.8333, 1.0, 0.4233], ["Ga", 0.6667, 0.1667, 0.4233], ["Ga", 0.8333, 0.5, 0.4233], ["Ga", 0.0, 0.8333, 0.4233], ["Ga", 1.0, 0.3333, 0.4233], ["N", 0.0, 0.5, 0.4099], ["N", 0.1667, 0.8333, 0.4099], ["N", 0.0, 0.0, 0.4099], ["N", 0.1667, 0.3333, 0.4099], ["N", 0.3333, 0.6667, 0.4099], ["N", 0.3333, 0.1667, 0.4099], ["N", 0.5, 0.5, 0.4099], ["N", 0.6667, 0.8333, 0.4099], ["N", 0.5, 0.0, 0.4099], ["N", 0.6667, 0.3333, 0.4099], ["N", 0.8333, 0.6667, 0.4099], ["N", 0.8333, 0.1667, 0.4099], ["Ga", 0.0, 0.5, 0.369], ["Ga", 0.1667, 0.8333, 0.369], ["Ga", 0.0, 0.0, 0.369], ["Ga", 0.1667, 0.3333, 0.369], ["Ga", 0.3333, 0.6667, 0.369], ["Ga", 0.3333, 0.1667, 0.369], ["Ga", 0.5, 0.5, 0.369], ["Ga", 0.6667, 0.8333, 0.369], ["Ga", 0.5, 0.0, 0.369], ["Ga", 0.6667, 0.3333, 0.369], ["Ga", 0.8333, 0.6667, 0.369], ["Ga", 0.8333, 0.1667, 0.369], ["N", 0.1667, 0.6667, 0.3557], ["N", 0.3333, 1.0, 0.3557], ["N", 0.1667, 0.1667, 0.3557], ["N", 0.3333, 0.5, 0.3557], ["N", 0.5, 0.8333, 0.3557], ["N", 0.5, 0.3333, 0.3557], ["N", 0.6667, 0.6667, 0.3557], ["N", 0.8333, 1.0, 0.3557], ["N", 0.6667, 0.1667, 0.3557], ["N", 0.8333, 0.5, 0.3557], ["N", 0.0, 0.8333, 0.3557], ["N", 1.0, 0.3333, 0.3557], ["H", 0.3333, 1.0, 0.3344], ["H", 0.1667, 0.1667, 0.3344], ["H", 0.3333, 0.5, 0.3344], ["H", 0.5, 0.8333, 0.3344], ["H", 0.6667, 0.6667, 0.3344], ["H", 0.6667, 0.1667, 0.3344], ["H", 0.8333, 0.5, 0.3344], ["H", 0.0, 0.8333, 0.3344], ["H", 1.0, 0.3333, 0.3344], ["Ga", 0.0075, 0.5025, 0.0003], ["Ga", 0.1671, 0.8349, 1.0], ["Ga", 0.0015, 0.0047, 0.9993], ["Ga", 0.1881, 0.3361, 0.9997], ["Ga", 0.3413, 0.6804, 0.0009], ["Ga", 0.3523, 0.1644, 0.9995], ["Ga", 0.4754, 0.4866, 0.9987], ["Ga", 0.6698, 0.8357, 0.9973], ["Ga", 0.5059, 0.0241, 0.0014], ["Ga", 0.6509, 0.3249, 0.9947], ["Ga", 0.8216, 0.6518, 0.0053], ["Ga", 0.835, 0.1756, 0.0007], ["N", 0.17, 0.6717, 0.0135], ["N", 0.3268, 0.9925, 0.0162], ["N", 0.1759, 0.1632, 0.0125], ["N", 0.3332, 0.5119, 0.0156], ["N", 0.51, 0.8494, 0.0119], ["N", 0.501, 0.3413, 0.0141], ["N", 0.6562, 0.6605, 0.0111], ["N", 0.8343, 0.0033, 0.0123], ["N", 0.6759, 0.1792, 0.0154], ["N", 0.8356, 0.4937, 0.0133], ["N", 0.9919, 0.8285, 0.0114], ["N", 0.0132, 0.3349, 0.0121], ["Ga", 0.1675, 0.6676, 0.0541], ["Ga", 0.3325, 0.9993, 0.0554], ["Ga", 0.1689, 0.1664, 0.0536], ["Ga", 0.3334, 0.5014, 0.0551], ["Ga", 0.5019, 0.8366, 0.0533], ["Ga", 0.5012, 0.3346, 0.054], ["Ga", 0.6628, 0.6653, 0.0537], ["Ga", 0.8329, 0.0006, 0.0534], ["Ga", 0.6679, 0.169, 0.0547], ["Ga", 0.8329, 0.4962, 0.054], ["Ga", 0.0003, 0.8338, 0.0539], ["Ga", 0.0024, 0.3334, 0.0535], ["N", 0.0, 0.5, 0.0676], ["N", 0.1667, 0.8333, 0.0676], ["N", 0.0, 0.0, 0.0676], ["N", 0.1667, 0.3333, 0.0676], ["N", 0.3333, 0.6667, 0.0676], ["N", 0.3333, 0.1667, 0.0676], ["N", 0.5, 0.5, 0.0676], ["N", 0.6667, 0.8333, 0.0676], ["N", 0.5, 0.0, 0.0676], ["N", 0.6667, 0.3333, 0.0676], ["N", 0.8333, 0.6667, 0.0676], ["N", 0.8333, 0.1667, 0.0676], ["Ga", 0.0, 0.5, 0.1085], ["Ga", 0.1667, 0.8333, 0.1085], ["Ga", 0.0, 0.0, 0.1085], ["Ga", 0.1667, 0.3333, 0.1085], ["Ga", 0.3333, 0.6667, 0.1085], ["Ga", 0.3333, 0.1667, 0.1085], ["Ga", 0.5, 0.5, 0.1085], ["Ga", 0.6667, 0.8333, 0.1085], ["Ga", 0.5, 0.0, 0.1085], ["Ga", 0.6667, 0.3333, 0.1085], ["Ga", 0.8333, 0.6667, 0.1085], ["Ga", 0.8333, 0.1667, 0.1085], ["N", 0.1667, 0.6667, 0.1219], ["N", 0.3333, 1.0, 0.1219], ["N", 0.1667, 0.1667, 0.1219], ["N", 0.3333, 0.5, 0.1219], ["N", 0.5, 0.8333, 0.1219], ["N", 0.5, 0.3333, 0.1219], ["N", 0.6667, 0.6667, 0.1219], ["N", 0.8333, 1.0, 0.1219], ["N", 0.6667, 0.1667, 0.1219], ["N", 0.8333, 0.5, 0.1219], ["N", 0.0, 0.8333, 0.1219], ["N", 1.0, 0.3333, 0.1219], ["Ga", 0.1667, 0.6667, 0.1627], ["Ga", 0.3333, 1.0, 0.1627], ["Ga", 0.1667, 0.1667, 0.1627], ["Ga", 0.3333, 0.5, 0.1627], ["Ga", 0.5, 0.8333, 0.1627], ["Ga", 0.5, 0.3333, 0.1627], ["Ga", 0.6667, 0.6667, 0.1627], ["Ga", 0.8333, 1.0, 0.1627], ["Ga", 0.6667, 0.1667, 0.1627], ["Ga", 0.8333, 0.5, 0.1627], ["Ga", 0.0, 0.8333, 0.1627], ["Ga", 1.0, 0.3333, 0.1627], ["N", 0.0, 0.5, 0.1761], ["N", 0.1667, 0.8333, 0.1761], ["N", 0.0, 0.0, 0.1761], ["N", 0.1667, 0.3333, 0.1761], ["N", 0.3333, 0.6667, 0.1761], ["N", 0.3333, 0.1667, 0.1761], ["N", 0.5, 0.5, 0.1761], ["N", 0.6667, 0.8333, 0.1761], ["N", 0.5, 0.0, 0.1761], ["N", 0.6667, 0.3333, 0.1761], ["N", 0.8333, 0.6667, 0.1761], ["N", 0.8333, 0.1667, 0.1761], ["Ga", 0.0, 0.5, 0.217], ["Ga", 0.1667, 0.8333, 0.217], ["Ga", 0.0, 0.0, 0.217], ["Ga", 0.1667, 0.3333, 0.217], ["Ga", 0.3333, 0.6667, 0.217], ["Ga", 0.3333, 0.1667, 0.217], ["Ga", 0.5, 0.5, 0.217], ["Ga", 0.6667, 0.8333, 0.217], ["Ga", 0.5, 0.0, 0.217], ["Ga", 0.6667, 0.3333, 0.217], ["Ga", 0.8333, 0.6667, 0.217], ["Ga", 0.8333, 0.1667, 0.217], ["N", 0.1667, 0.6667, 0.2303], ["N", 0.3333, 1.0, 0.2303], ["N", 0.1667, 0.1667, 0.2303], ["N", 0.3333, 0.5, 0.2303], ["N", 0.5, 0.8333, 0.2303], ["N", 0.5, 0.3333, 0.2303], ["N", 0.6667, 0.6667, 0.2303], ["N", 0.8333, 1.0, 0.2303], ["N", 0.6667, 0.1667, 0.2303], ["N", 0.8333, 0.5, 0.2303], ["N", 0.0, 0.8333, 0.2303], ["N", 1.0, 0.3333, 0.2303], ["H", 0.3333, 1.0, 0.2517], ["H", 0.1667, 0.1667, 0.2517], ["H", 0.3333, 0.5, 0.2517], ["H", 0.5, 0.8333, 0.2517], ["H", 0.6667, 0.6667, 0.2517], ["H", 0.6667, 0.1667, 0.2517], ["H", 0.8333, 0.5, 0.2517], ["H", 0.0, 0.8333, 0.2517], ["H", 1.0, 0.3333, 0.2517], ["Y", 0.1968, 0.4913, 0.9431], ["La", 0.4023, 0.5381, 0.8672], ["O", 0.6875, 0.8237, 0.9587], ["La", 0.5187, 0.3894, 0.9292], ["O", 0.8799, 0.8395, 0.7365], ["O", 0.707, 0.4509, 0.9618], ["O", 0.749, 0.5147, 0.7212], ["La", 0.1302, 0.368, 0.7312], ["O", 0.7462, 0.3173, 0.6655], ["O", 0.4818, 0.8118, 0.8614], ["La", 0.166, 0.6945, 0.6546], ["O", 0.5677, 0.9637, 0.9248], ["O", 0.7616, 0.4415, 0.8156], ["N", 0.4914, 0.1533, 0.9733], ["O", 0.2709, 0.3138, 0.8907], ["O", 0.9725, 0.2659, 0.6907], ["O", 0.8078, 0.6164, 0.6236], ["La", 0.2099, 0.7146, 0.873], ["N", 0.5996, 0.5686, 0.7693], ["La", 0.8385, 0.0061, 0.703], ["La", 0.236, 0.189, 0.6745], ["La", 0.7852, 0.5378, 0.864], ["O", 0.3648, 0.8041, 0.6791], ["O", 0.1789, 0.8623, 0.9612], ["O", 0.3613, 0.6863, 0.9626], ["La", 0.3877, 0.5729, 0.7855], ["N", 0.2958, 0.1012, 0.7868], ["La", 0.0416, 0.268, 0.8733], ["La", 0.1674, 0.7024, 0.7489], ["O", 0.932, 0.2396, 0.8224], ["La", 0.5576, 0.0857, 0.6614], ["La", 0.8166, 0.0457, 0.9341], ["O", 0.6901, 0.8308, 0.6227], ["O", 0.9866, 0.687, 0.7792], ["O", 0.0318, 0.5168, 0.962], ["La", 0.2625, 0.0837, 0.8731], ["La", 0.7911, 0.1781, 0.7803], ["O", 0.042, 0.5874, 0.7005], ["O", 0.8026, 0.0814, 0.8832], ["O", 0.4626, 0.4827, 0.6842], ["O", 0.6438, 0.9566, 0.803], ["N", 0.3136, 0.3774, 0.965], ["Y", 0.7751, 0.5063, 0.7699], ["Y", 0.9419, 0.2979, 0.6467], ["O", 0.7415, 0.696, 0.6756], ["O", 0.2239, 0.8916, 0.8422], ["La", 0.5128, 0.7029, 0.6552], ["O", 0.3221, 0.6064, 0.7393], ["O", 0.4052, 0.9144, 0.7549], ["Y", 0.5083, 0.7425, 0.9283], ["Y", 0.1712, 0.179, 0.9335], ["O", 0.8003, 0.744, 0.8458], ["La", 0.0165, 0.8197, 0.8188], ["O", 0.1731, 0.3872, 0.7803], ["O", 0.6267, 0.2622, 0.767], ["N", 0.9399, 0.9672, 0.7976], ["Y", 0.3825, 0.9917, 0.9399], ["La", 0.5664, 0.0406, 0.877], ["Y", 0.5953, 0.5885, 0.7202], ["O", 0.6448, 0.9333, 0.6756], ["La", 0.0327, 0.4898, 0.8115], ["O", 0.455, 0.1943, 0.6226], ["La", 0.8403, 0.3917, 0.9329], ["O", 0.3402, 0.6973, 0.6246], ["O", 0.1313, 0.8468, 0.6255], ["O", 0.5625, 0.5947, 0.9058], ["O", 0.3837, 0.4083, 0.825], ["La", 0.093, 0.0243, 0.7523], ["Y", 0.4855, 0.8621, 0.7172], ["O", 0.1758, 0.4895, 0.8518], ["O", 0.299, 0.6086, 0.9068], ["O", 0.3276, 0.9305, 0.896], ["O", 0.9374, 0.421, 0.7592], ["La", 0.5062, 0.2988, 0.8079], ["O", 0.3508, 0.1577, 0.9223], ["O", 0.0619, 0.9822, 0.9076], ["O", 0.9426, 0.6137, 0.9066], ["O", 0.4864, 0.1375, 0.8427], ["O", 0.0216, 0.4962, 0.6253], ["O", 0.6657, 0.3433, 0.8993], ["O", 0.1682, 0.895, 0.7283], ["La", 0.8175, 0.3487, 0.7117], ["O", 0.613, 0.1016, 0.7135], ["O", 0.8076, 0.1968, 0.9632], ["O", 0.2224, 0.2253, 0.7228], ["La", 0.1368, 0.2009, 0.8086], ["O", 0.0359, 0.2809, 0.9239], ["La", 0.3963, 0.9377, 0.8056], ["La", 0.4284, 0.1256, 0.7363], ["La", 0.9795, 0.7987, 0.9349], ["O", 0.7704, 0.1454, 0.6227], ["O", 0.0, 0.6182, 0.8468], ["La", 0.7326, 0.8245, 0.7729], ["O", 0.0022, 0.0209, 0.9609], ["O", 0.4198, 0.161, 0.6857], ["O", 0.1123, 0.2665, 0.6272], ["O", 0.6298, 0.8009, 0.7282], ["O", 0.0659, 0.0917, 0.8519], ["O", 0.4946, 0.5083, 0.6247], ["O", 0.915, 0.1354, 0.7468], ["La", 0.8973, 0.8496, 0.64], ["La", 0.622, 0.4519, 0.6546], ["N", 0.0167, 0.9767, 0.6784], ["La", 0.7915, 0.946, 0.841], ["La", 0.9525, 0.7478, 0.7034], ["O", 0.254, 0.6915, 0.7972]]}, "definitions": "The barrier for holes is the channel's valence edge less the insulator's, and that for electrons is the insulator's conduction edge less the channel's. By our own rule, the glass's valence edge passes over one filled level for every 20 anions, which in oxides usually puts it 0.2 to 0.7 eV under the highest, and with nitrogen can put it further. Its conduction edge passes over up to as many empty levels that are spread over fewer than ten atoms.", "run_times": ["r²SCAN and HSE06 on the channel's crystal (4 atoms): 11 s on 16 vCPUs (Intel Xeon).", "melt, quench and vibrations of the glass with PET-MAD, 6 runs (97 atoms): 1,640 to 1,784 s each on 4 vCPUs (AMD EPYC).", "r²SCAN relaxation of the glass in the DFT code, 6 runs (97 atoms): 188 to 955 s each on 16 vCPUs (AMD EPYC, Intel Xeon).", "levels of the glass in the DFT code, once with HSE06 and twice with dielectric-dependent PBE0, 6 runs (97 atoms): 416 to 800 s each on 16 vCPUs (AMD EPYC, Intel Xeon).", "melt and quench of the insulator on the channel with PET-MAD, 10 runs (274 atoms): 851 to 2,939 s each on 16 vCPUs (AMD EPYC, Intel Xeon).", "r²SCAN relaxation of the stack in the DFT code, 10 runs (364 atoms): 649 to 2,013 s each on 16 vCPUs (AMD EPYC, Intel Xeon)."]}